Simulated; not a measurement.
{"formula": "Y2Zr4Al3C3", "space_group": "C2/c", "property": "relaxed structure and formation energy", "method": {"name": "r²SCAN", "program": "dft", "known_error": "On alloys and other crystals with few anions or none in our tests, it missed measured formation enthalpies by 0.05 eV per atom and volumes by 1.5% on average. Its competing phases and elements may have used any of our builds. Put on one zero, their energies agreed within 0.13 meV per atom in nine of ten, but about one magnetic run in fifty ended in another state."}, "notes": ["A learned potential took the relaxation's first steps, and DFT finished it. No distortion of lower symmetry was looked for, except any that an order of spins or orbitals brings, so the crystal may be unstable against one.", "The hull is built from a list of measured and predicted phases of these elements, in the same method. Most of those were relaxed by a learned potential and then loosely by DFT, which in a few left the potential's cell as it was.", "In our tests the cohesive energies of 22 transition metals missed by 0.4 eV per atom on average, and a compound carries its elements' errors in proportion.", "The states at the Fermi level are averaged over about 0.1 eV.", "A label such as Zr1 counts that element's sites, in the structure's order.", "Our list of phases has no other structure of this formula, so none was compared."], "values": {"formation_energy_eV_per_atom": -0.725, "energy_above_hull_meV_per_atom": 47, "cohesive_energy_eV_per_atom": 6.11, "band_gap_eV": 0.0, "states_at_fermi_level_per_eV_per_atom": 0.36, "unenhanced_sommerfeld_coefficient_mJ_per_K2_per_mol_of_atoms": 0.84, "density_g_per_cm3": 5.01, "volume_Å3_per_atom": 18.21, "magnetic_order": "none", "dimensions_of_bonding": 3, "is_polar": false, "nearest_neighbours_Å": {"Zr–C": 2.27, "Y–C": 2.54, "Al–Al": 2.93}, "neighbours": {"Y": "3 C (1 at 2.54, 1 at 2.56 and 1 at 2.57 Å), 8 Zr at 3.35 to 3.44 Å and 6 Al at 3.49 to 3.69 Å", "Zr1 and Zr2": "3 C at 2.27 to 2.28 Å, 3 Al at 2.99 to 3.01 Å, 5 Zr at 3.11 to 3.41 Å and 4 Y at 3.35 to 3.44 Å", "Al1 and Al2": "4 Al at 2.93 Å, 4 Zr at 2.99 to 3.01 Å and 4 Y at 3.49 to 3.69 Å", "C1 and C2": "4 Zr at 2.27 to 2.28 Å and 2 Y at 2.54 to 2.57 Å [CZr₄Y₂ octahedron, angles 86 to 97°]"}, "shortest_distances_of_other_pairs_Å": {"Y–Y": 3.75}, "lowest_mixture_of_other_formulas": [{"formula": "Zr6C5", "space_group": "C2/m", "share_of_atoms": 0.55, "formation_energy_eV_per_atom": -0.975, "structure_is_from": "Alexandria"}, {"formula": "YAl", "space_group": "Pbcm", "share_of_atoms": 0.217, "formation_energy_eV_per_atom": -0.479, "structure_is_by_analogy": true}, {"formula": "YAl2", "space_group": "Fd-3m", "share_of_atoms": 0.175, "formation_energy_eV_per_atom": -0.581, "structure_is_from": "the Materials Project"}, {"formula": "Zr4Al3", "space_group": "P6/mmm", "share_of_atoms": 0.058, "formation_energy_eV_per_atom": -0.512, "structure_is_from": "the Materials Project"}], "energy_above_that_mixture_meV_per_atom": 47}, "structure": {"cell": {"a": 10.126, "b": 5.856, "c": 15.142, "beta": 103.22}, "sites": [["Y", "8f", 0.0448, 0.0823, 0.8907], ["Zr", "8f", 0.1103, 0.4096, 0.0815], ["Zr", "8f", 0.226, 0.419, 0.4186], ["Al", "4e", 0, 0.428, 0.25], ["Al", "8f", 0.2432, 0.1578, 0.2505], ["C", "4c", 0.25, 0.25, 0], ["C", "8f", 0.0863, 0.2589, 0.5001]], "relaxed_in": "r²SCAN", "before_relaxation": {"source": "a calculated one from the Open Quantum Materials Database", "space_group": "C2/c", "cell": {"a": 10.151, "b": 5.868, "c": 15.146, "beta": 103.26}, "sites": [["Y", "8f", 0.0446, 0.0825, 0.8905], ["Zr", "8f", 0.1104, 0.4097, 0.0815], ["Zr", "8f", 0.2258, 0.4189, 0.4185], ["Al", "4e", 0, 0.4277, 0.25], ["Al", "8f", 0.2429, 0.1573, 0.2504], ["C", "4c", 0.25, 0.25, 0], ["C", "8f", 0.0859, 0.2577, 0.5001]]}}, "notes_on_the_results": {"notes": ["Through its 3 C, Y shares edges with 1 Y and 2 Zr, and corners with 1 Y (Y–C–Y 180°) and 8 Zr. Through its 3 C, each Zr shares edges with 1 Y and 2 Zr, and corners with 4 Y and 5 Zr (Zr–C–Zr 93 to 180°). That count leaves out Al.", "The formation energy is relative to hcp Y (ferromagnetic in r²SCAN, unlike the real metal; the moments lower that metal by about 40 meV per Y atom), ω-Zr (lower in r²SCAN than its usual form), fcc Al and graphite.", "No lower state came from starting with parallel or opposed spins."]}, "run_times": {"relaxation_and_ground_state": ["The learned potential PET-MAD, first guess at the structure, which DFT may not use (24 atoms): 10 s on 4 vCPUs (AMD EPYC).", "r²SCAN single point, 13 runs: from 8 s (24 atoms, 72 k-points, light settings) to 35 s (48 atoms, 36 k-points, spin-polarised, light settings) on 16 vCPUs (AMD EPYC), summing to 4.1 min.", "r²SCAN relaxation (24 atoms, 98 k-points, 5 steps): 18 s on 16 vCPUs (AMD EPYC).", "r²SCAN single point with band energies (24 atoms, 120 k-points, bands at 164 k-points): 34 s on 16 vCPUs (AMD EPYC).", "Together these used 80 vCPU-minutes."]}}